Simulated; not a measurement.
{"material": "amorphous In₇₈Ge₂₂ oxide", "family": "amorphous oxide semiconductors", "design": {"base": "In", "second": "Ge", "second_percent": 22, "third": null, "third_percent": 0, "fourth": null, "fourth_percent": 0}, "nominal_atomic_percent": {"Ge": 8.43, "In": 29.89, "O": 61.69}, "method": "The learned potential PET-MAD-S 1.6 cooled 6 melts of about 100 atoms (starting temperature 3500 to 3900 K) at 77 to 85 K/ps, with its pressure corrected to DFT's, to 45% of their starting temperature, and then to 300 K in a few ps. r²SCAN+rVV10 then relaxed each glass's atoms and volume at 0 K. Springs kept the hot anions from pairing. So fast a quench leaves more disorder than a real glass has, and the composition may really crystallise or unmix. VASP then calculated the cells in r²SCAN+rVV10 at one k-point, without spin. A cell counts as relaxed if no force is over 0.15 eV/Å. A learned potential proposes how the ions follow a strain or a field, and directions in which it slides are pinned. That can leave one cell's modulus a fifth too high. The moduli are Voigt's averages, an upper bound. Neighbours are counted within 1.32 times the cation's usual distance to its three nearest anions, and their means are over the cations. The mean bond length averages each kind of bond's median. The formation energy is from the elements' crystals and molecules, whose runs had their own cutoff and k-meshes, with no correction. The electrons' responses are plain r²SCAN's. ε∞ is from our DFT code, by perturbation theory on a 3×3×3 mesh, with the cells as VASP had relaxed them. The ions' part of κ is VASP's, with Born charges from a finite field at one k-point. The spectrum is VASP's, of independent electrons on a 3×3×3 mesh, with the empty bands raised by HSE06's shift. Tauc's line is fitted where α is 30,000 to 200,000 per cm, and no gap is given where it ends well below the cells' lowest transitions. The index is at 633 nm, from our DFT code's ε∞, with that spectrum's dispersion.", "check_against_measurements": {"summary": "Against measurements on dense films and bulk glasses of oxides and oxynitrides, this method's mean error, and its root-mean-square error in a change, were: density 1% low and 5% (45 cases); Young's modulus 18% low and 21% (29 cases); index 1% high and 3% (34 cases); dielectric constant κ 3% low and 37% (76 cases); Tauc gap 13% low and 23% (31 cases, and 1 with no value). Over amorphous materials of all sorts, they were 1% high and 2% for 50 bond lengths, and 1% high and 13% for 53 coordination numbers. No formation energy or thermal conductivity was compared. Those cases had ε∞ from VASP's finite field at one k-point, so the index and κ with our DFT code's ε∞ haven't been compared with measurements.", "properties": {"density": {"bar": "met", "least_change_taken_as_resolved": "12%"}, "Young's modulus": {"bar": "missed, with an error in a change of 21% (23% among films), against a bar of 11% and 64% for predicting no change", "least_change_taken_as_resolved": "26%"}, "refractive index": {"bar": "missed, with an error in a change of 4.1% among films, against a bar of 3.5% and 19% for predicting no change", "least_change_taken_as_resolved": "7%"}, "dielectric constant κ": {"bar": "missed, with an error in a change of 37% (45% among films), against a bar of 15% and 90% for predicting no change", "least_change_taken_as_resolved": "57%"}, "mean bond length": {"bar": "missed, with an error in a change of 2.7% among films, against a bar of 2% and 22% for predicting no change", "least_change_taken_as_resolved": "4%"}, "mean coordination number": {"bar": "missed, with an error in a change of 13% (15% among films), against a bar of 10% and 69% for predicting no change", "least_change_taken_as_resolved": "17%"}}}, "density_g_per_cm3": {"mean": 6.318, "standard_error": 0.052, "cells": 6}, "youngs_modulus_gpa": {"mean": 97.567, "standard_error": 2.312, "cells": 6}, "refractive_index": {"mean": 2.094, "standard_error": 0.006, "cells": 4}, "static_dielectric_constant": {"mean": 14.323, "standard_error": 0.699, "cells": 4}, "mean_coordination": {"mean": 5.364, "standard_error": 0.066, "cells": 6}, "mean_bond_length_angstrom": {"mean": 2.09, "standard_error": 0.004, "cells": 6}, "formation_energy_ev_per_atom": {"mean": -1.78, "standard_error": 0.006, "cells": 6}, "reuss_lower_bound_on_youngs_modulus_gpa": 89.4, "neighbours": {"Ge": {"O": {"number": 4.275, "median_distance_angstrom": 1.772}}, "In": {"O": {"number": 5.672, "median_distance_angstrom": 2.158}}, "O": {"Ge": {"number": 0.586, "median_distance_angstrom": 1.772}, "In": {"number": 2.745, "median_distance_angstrom": 2.158}}}, "notes_on_the_results": {"remarks": ["HSE06's highest filled and lowest empty levels at Γ, which may be a defect's, lie 2.33, 2.58, 2.33, 2.16 eV apart in the cells. It puts the six levels on each side of the gap 1.11 eV further apart, on average, than r²SCAN does.", "No Tauc gap is given, since the fitted line ends below the cells' lowest transitions.", "The cells' own indices are 2.113, 2.088, 2.087, 2.090, and those cells' mean density is 6.331 g/cm³."]}, "run_times": ["r²SCAN response to a field in our DFT code, 4 runs (99 to 102 atoms): 27 to 30 s each on one H100."]}